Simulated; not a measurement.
{"formula": "SrTi2N3", "space_group": "Immm", "property": "relaxed structure and formation energy", "method": {"name": "r²SCAN", "program": "dft", "known_error": "On compounds other than oxides and halides in our tests, it missed measured formation enthalpies by 0.06 eV per atom and volumes by 1.6% on average. Its competing phases and elements may have used any of our builds. Put on one zero, their energies agreed within 0.13 meV per atom in nine of ten, but about one magnetic run in fifty ended in another state."}, "notes": ["A learned potential took the relaxation's first steps, and DFT finished it. No distortion of lower symmetry was looked for, except any that an order of spins or orbitals brings, so the crystal may be unstable against one.", "The hull is built from a list of measured and predicted phases of these elements, in the same method. Most of those were relaxed by a learned potential and then loosely by DFT, which in a few left the potential's cell as it was.", "In our tests the cohesive energies of 22 transition metals missed by 0.4 eV per atom on average, and a compound carries its elements' errors in proportion.", "The states at the Fermi level are averaged over about 0.1 eV.", "A label such as N1 counts that element's sites, in the structure's order.", "The formation energy is relative to fcc Sr (ferromagnetic in r²SCAN, unlike the real metal; the moments lower that metal by about 8 meV per Sr atom), ω-Ti (lower in r²SCAN than its usual form) and N₂ molecules.", "Our list of phases has no other structure of this formula, so none was compared."], "values": {"formation_energy_eV_per_atom": -1.672, "energy_above_hull_meV_per_atom": 48, "cohesive_energy_eV_per_atom": 5.93, "band_gap_eV": 0.0, "states_at_fermi_level_per_eV_per_atom": 0.36, "unenhanced_sommerfeld_coefficient_mJ_per_K2_per_mol_of_atoms": 0.84, "density_g_per_cm3": 4.98, "volume_Å3_per_atom": 12.52, "magnetic_order": "none", "dimensions_of_bonding": 3, "is_polar": false, "nearest_neighbours_Å": {"Ti–N": 1.95, "Sr–N": 2.71}, "neighbours": {"Sr": "8 N (4 at 2.71 and 4 at 2.78 Å) [SrN₈ cube]", "Ti": "5 N (1 at 1.95, 2 at 2.02 and 2 at 2.11 Å), 6 Ti (4 at 3.00 and 2 at 3.46 Å) and 5 Sr (1 at 3.24 and 4 at 3.34 Å) [TiN₅ trigonal bipyramid]", "N1": "2 Ti at 1.95 Å (180° apart) and 4 Sr at 2.71 Å", "N2": "4 Ti (2 at 2.02 and 2 at 2.11 Å) and 2 Sr at 2.78 Å"}, "shortest_distances_of_other_pairs_Å": {"Sr–Sr": 3.46}, "lowest_mixture_of_other_formulas": [{"formula": "SrTiN2", "space_group": "P4/nmm", "share_of_atoms": 0.667, "formation_energy_eV_per_atom": -1.609, "structure_is_from": "the Materials Project"}, {"formula": "TiN", "space_group": "Fm-3m", "share_of_atoms": 0.333, "formation_energy_eV_per_atom": -1.943, "structure_is_from": "the Materials Project"}], "energy_above_that_mixture_meV_per_atom": 48}, "structure": {"cell": {"a": 3.456, "b": 4.187, "c": 10.381}, "sites": [["Sr", "2a", 0, 0, 0], ["Ti", "4i", 0, 0, 0.3119], ["N", "2c", 0.5, 0.5, 0], ["N", "4j", 0.5, 0, 0.2103]], "relaxed_in": "r²SCAN", "before_relaxation": {"source": "a calculated one from the Alexandria database", "space_group": "Immm", "cell": {"a": 3.471, "b": 4.21, "c": 10.445}, "sites": [["Sr", "2a", 0, 0, 0], ["Ti", "4i", 0, 0, 0.3117], ["N", "2c", 0.5, 0.5, 0], ["N", "4j", 0.5, 0, 0.2095]]}}, "notes_on_the_results": {"notes": ["Through its 8 N, Sr shares faces with 2 Sr, edges with 2 Sr and 10 Ti, and corners with 4 Sr and 4 Ti. Through its 5 N, Ti shares edges with 5 Sr and 4 Ti, and corners with 2 Sr and 5 Ti (Ti–N–Ti 117 to 180°).", "The relaxed crystal is itself among the listed phases, one from Alexandria.", "No lower state came from starting with parallel or opposed spins."]}, "run_times": {"relaxation_and_ground_state": ["The learned potential PET-MAD, first guess at the structure, which DFT may not use (6 atoms): 11 s on 4 vCPUs (Intel Xeon).", "r²SCAN single point, 10 runs: from 3 s (6 atoms, 480 k-points, light settings) to 14 s (6 atoms, 400 k-points, spin-polarised, light settings) on 4 vCPUs, summing to 65 s.", "r²SCAN single point, 3 runs (12 atoms, spin-polarised, light settings): from 6 s to 10 s (both of those: 200 k-points) on 16 vCPUs (Intel Xeon), summing to 25 s.", "r²SCAN relaxation (6 atoms, 480 k-points, 6 steps): 12 s on 4 vCPUs (AMD EPYC).", "r²SCAN single point with band energies (6 atoms, 576 k-points, bands at 478 k-points): 8 s on 16 vCPUs (Intel Xeon).", "Together these used 15 vCPU-minutes."]}}